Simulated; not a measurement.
{"formula": "Y8PtGe3Te4", "space_group": "R-3m", "property": "relaxed structure and formation energy", "method": {"name": "r²SCAN+rVV10", "program": "dft"}, "notes": ["A learned potential took the relaxation's first steps, and DFT finished it. No distortion of lower symmetry was looked for, except any that an order of spins or orbitals brings, so the crystal may be unstable against one.", "The values with spin–orbit coupling rest on a further run, with no atom moved. All the others leave it out.", "The hull is built from a list of measured and predicted phases of these elements, in the same method. Most of those were relaxed by a learned potential and then loosely by DFT, which in a few left the potential's cell as it was.", "In our tests the cohesive energies of 22 transition metals missed by 0.4 eV per atom on average, and a compound carries its elements' errors in proportion.", "The states at the Fermi level are averaged over about 0.1 eV.", "A label such as Y1 counts that element's sites, in the structure's order.", "Our list of phases has no other structure of this formula, so none was compared."], "values": {"formation_energy_eV_per_atom": -1.4, "energy_above_hull_meV_per_atom": 53, "cohesive_energy_eV_per_atom": 5.34, "band_gap_eV": 0.0, "states_at_fermi_level_per_eV_per_atom": 0.37, "unenhanced_sommerfeld_coefficient_mJ_per_K2_per_mol_of_atoms": 0.87, "density_g_per_cm3": 6.24, "volume_Å3_per_atom": 27.19, "magnetic_order": "none", "formation_energy_with_spin_orbit_eV_per_atom": -1.396, "band_gap_with_spin_orbit_eV": 0.0, "states_at_fermi_level_with_spin_orbit_per_eV_per_atom": 0.23, "dimensions_of_bonding": 3, "is_polar": false, "nearest_neighbours_Å": {"Y–Ge": 2.88, "Y–Pt": 2.88, "Y–Te": 3.14}, "neighbours": {"Y1": "3 Ge at 2.89 Å and 3 Te at 3.14 Å", "Y2": "1 Pt at 2.88 Å, 2 Ge at 2.88 Å and 3 Te (2 at 3.14 and 1 at 3.15 Å)", "Pt": "6 Y at 2.88 Å [octahedron, angles 86 to 94°]", "Ge": "6 Y (4 at 2.88 and 2 at 2.89 Å) [octahedron, angles 86 to 94°]", "Te1": "6 Y at 3.15 Å [TeY₆ octahedron, angles 84 to 96°]", "Te2": "6 Y at 3.14 Å [TeY₆ octahedron, angles 84 to 96°]"}, "shortest_distances_of_other_pairs_Å": {"Y–Y": 3.94}, "lowest_mixture_of_other_formulas": [{"formula": "Y2GeTe", "space_group": "R-3m", "share_of_atoms": 0.5, "formation_energy_eV_per_atom": -1.43, "structure_is_from": "Alexandria"}, {"formula": "Y3GeTe2", "space_group": "C2/m", "share_of_atoms": 0.375, "formation_energy_eV_per_atom": -1.526, "structure_is_by_analogy": true}, {"formula": "YPt", "space_group": "Pnma", "share_of_atoms": 0.125, "formation_energy_eV_per_atom": -1.322, "structure_is_from": "the Materials Project"}], "energy_above_that_mixture_meV_per_atom": 53}, "structure": {"cell": {"a": 8.418, "c": 21.272}, "sites": [["Y", "6c", 0, 0, 0.2599], ["Y", "18h", 0.1668, 0.8332, 0.5939], ["Pt", "3a", 0, 0, 0], ["Ge", "9e", 0.5, 0, 0], ["Te", "3b", 0, 0, 0.5], ["Te", "9d", 0.5, 0, 0.5]], "relaxed_in": "r²SCAN+rVV10", "before_relaxation": {"source": "a calculated one from the Alexandria database", "space_group": "R-3m", "cell": {"a": 8.467, "c": 21.379}, "sites": [["Y", "6c", 0, 0, 0.2595], ["Y", "18h", 0.1662, 0.8338, 0.5937], ["Pt", "3a", 0, 0, 0], ["Ge", "9e", 0.5, 0, 0], ["Te", "3b", 0, 0, 0.5], ["Te", "9d", 0.5, 0, 0.5]]}}, "notes_on_the_results": {"notes": ["Through its 3 Te, each Y shares edges with 3 Y, and corners with 9 Y (Y–Te–Y 84 to 180°). That count leaves out Pt and Ge.", "The formation energy is relative to hcp Y (ferromagnetic in r²SCAN+rVV10, unlike the real metal; the moments lower that metal by about 40 meV per Y atom), fcc Pt, diamond Ge and trigonal Te.", "No lower state came from starting with parallel or opposed spins. The first, coarse run had moments, which died in the relaxation."], "on_the_method": {"known_error": "On compounds with a large volume per atom in our tests, it missed measured formation enthalpies by 0.06 eV per atom and volumes by 1.7% on average. Its competing phases and elements may have used any of our builds. Put on one zero, their energies agreed within 0.13 meV per atom in nine of ten, but about one magnetic run in fifty ended in another state."}}, "run_times": {"relaxation_and_ground_state": ["The learned potential PET-MAD, first guess at the structure, which DFT may not use (16 atoms): 9 s on 4 vCPUs (AMD EPYC).", "r²SCAN+rVV10 single point, 3 runs (16 atoms): from 12 s (3×3×3 k-mesh, spin-polarised) to 23 s (98 k-points, light settings) on 4 vCPUs, summing to 58 s.", "r²SCAN+rVV10 single point, 9 runs: from 12 s (16 atoms, 108 k-points, spin-polarised, light settings) to 36 s (16 atoms, 8×8×8 k-mesh) on 16 vCPUs (Intel Xeon), summing to 3.1 min.", "r²SCAN+rVV10 relaxation, 2 runs (16 atoms, 108 k-points, spin-polarised, 5 steps): 31 s each on 16 vCPUs (Intel Xeon).", "r²SCAN+rVV10 single point with band energies (16 atoms, 5×5×5 k-mesh, bands at 65 k-points): 21 s on 16 vCPUs (Intel Xeon).", "r²SCAN+rVV10 single point with density of states (16 atoms, 50 k-points, 400-point k-mesh for the density of states): 20 s on 16 vCPUs (Intel Xeon).", "r²SCAN+rVV10+SOC single point with density of states (16 atoms, 50 k-points, 400-point k-mesh for the density of states): 54 s on 16 vCPUs (Intel Xeon).", "Together these used 95 vCPU-minutes."]}}